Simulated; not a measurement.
{"formula": "La2MnRh3P4", "space_group": "P-4m2", "property": "electric field gradients and quadrupole couplings", "method": {"name": "r²SCAN", "program": "dft", "known_error": "In our tests on 74 crystals, none a known magnet or with a U, 83 quadrupole couplings lay typically 10% from the measured ones, but small ones can be far off, and in four salts with nearly degenerate d orbitals Fe's Mössbauer splittings were mostly 1.6 to 3 times too large."}, "notes": ["The gradients are for atoms at rest. Vzz is the tensor's principal value of largest size. A coupling is the size of eQVzz/h, for the isotope's tabulated quadrupole moment Q (Stone, IAEA, INDC(NDS)-0833, 2021). A site's number counts its element's sites in the structure's order.", "The remaining notes are on the crystal's structure and ground state.", "A non-collinear magnetic order, of which none was calculated, may be lower.", "r²SCAN can give a metal moments that are too large, or that the real one lacks, and can choose the wrong order."], "caution": "Some of these results are doubtful; see the notes after them.", "values": {"sites": {"La": {"Vzz_1e21_V_per_m2": 1.82, "asymmetry": 0.32, "isotope": "139La", "quadrupole_coupling_size_MHz": 9.05, "highest_NQR_line_MHz": 1.92}, "Mn": {"Vzz_1e21_V_per_m2": 0.91, "asymmetry": 0.36, "Vzz_axis": "along c", "isotope": "55Mn", "quadrupole_coupling_size_MHz": 7.25, "highest_NQR_line_MHz": 2.12}, "Rh1": {"Vzz_1e21_V_per_m2": -1.15, "asymmetry": 0.32}, "Rh2": {"Vzz_1e21_V_per_m2": -3.95, "asymmetry": 0.46}, "P1": {"Vzz_1e21_V_per_m2": -4.09, "asymmetry": 0.04}, "P2": {"Vzz_1e21_V_per_m2": -4.06, "asymmetry": 0.05}, "P3": {"Vzz_1e21_V_per_m2": -1.94, "asymmetry": 0.04}}}, "structure": {"cell": {"a": 4.216, "c": 9.711}, "sites": [["La", "2g", 0, 0.5, 0.2606], ["Mn", "1a", 0, 0, 0], ["Rh", "1b", 0.5, 0.5, 0], ["Rh", "2g", 0, 0.5, 0.6072], ["P", "1c", 0.5, 0.5, 0.5], ["P", "1d", 0, 0, 0.5], ["P", "2g", 0, 0.5, 0.8625]], "relaxed_in": "r²SCAN", "starting_structure": "a calculated one from the Alexandria database"}, "ground_state": {"method": "r²SCAN", "program": "dft", "energy_above_hull_meV_per_atom": 18, "magnetic_order": "antiferromagnetic"}, "notes_on_the_results": {"notes": ["At Mn, a coarser mesh of k-points changes the gradient by 7%.", "By Löwdin's projections, Mn's d orbitals hold 5.59 electrons, and dxy + dx²−y² − (dxz + dyz)/2 − dz² is −0.01, with z along the axis of Vzz. These counts move charge from anions to cations, so they compare only between sites with like neighbours, and to about 0.03 electron. A positive imbalance makes Vzz more positive, but uneven p orbitals, which aren't counted, often outweigh it.", "At La, Rh1, Rh2, P1, P2 and P3, a coarser mesh of k-points may change the gradient by up to a quarter, or by 0.04 × 10²¹ V/m² where it is small.", "The gradients are those of the magnetic state, whose order, uneven filling of the orbitals or slight distortion can give a site a gradient or an asymmetry that the structure's symmetry forbids. Where it makes a site's atoms differ, the largest is given. Vzz runs from +1.44 to +1.82 at La, from −1.15 to −0.81 at Rh1, from −3.95 to −3.44 at Rh2 and from −1.94 to −1.87 at P3. An NQR line leaves out the hyperfine field of that order, which would split it.", "The remaining notes are on the crystal's structure and ground state.", "In its magnetic order, a distortion shifts atoms by up to 0.02 Å, which is averaged out in the structure that is given."]}, "run_times": {"this_property": ["r²SCAN single point with electric field gradients, 2 runs (40 atoms, spin-polarised): 2.3 min (144 k-points) and 4.1 min (90 k-points) on 16 vCPUs.", "r²SCAN single point (40 atoms, 216 k-points, spin-polarised): 14 min on 16 vCPUs (Intel Xeon).", "Together these used 5.5 vCPU-hours."]}}